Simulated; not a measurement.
{"formula": "Ca2BiSbO6", "space_group": "R-3", "property": "spin–orbit splittings at the band edges", "method": {"name": "r²SCAN with spin–orbit coupling", "program": "dft", "known_error": "In our tests on 11 semiconductors with no atom heavier than tellurium, r²SCAN's split-off energies were typically 5% under the measured ones (in Carrier and Wei, arXiv:cond-mat/0403409), while its gaps are usually too narrow, and its spin splittings have had only one test against measurement (Sakano et al., arXiv:1205.3005)."}, "notes": ["The bands, and so the gap, were made self-consistent with spin–orbit coupling, with no atom moved.", "The crystal has an inversion, which with time reversal keeps every level twofold, so no band's spins are split.", "Coordinates of k are in the reciprocal axes of the conventional cell.", "The remaining notes are on the crystal's structure and ground state.", "With spin–orbit coupling a gap in r²SCAN is usually too narrow, so it needn't be nearer the real one than the gap without."], "values": {"r²SCAN_gap_without_the_coupling_eV": 3.12, "r²SCAN_gap_with_the_coupling_eV": 2.79, "valence_top_at": "zone-boundary point k = (0, 0.5, 1)", "conduction_bottom_at": "zone-boundary point k = (0.5, 0, 0.5)", "valence_spin_splitting_meV": 0, "valence_spin_splitting_coefficient_α_eV_Å": 0, "conduction_spin_splitting_meV": 0, "conduction_spin_splitting_coefficient_α_eV_Å": 0}, "structure": {"cell": {"a": 5.875, "c": 14.126}, "sites": [["Ca", "6c", 0, 0, 0.2755], ["Bi", "3a", 0, 0, 0], ["Sb", "3b", 0, 0, 0.5], ["O", "18f", 0.0304, 0.287, 0.5842]], "relaxed_in": "r²SCAN", "starting_structure": "a calculated one from the Alexandria database"}, "ground_state": {"method": "r²SCAN", "program": "dft", "energy_above_hull_meV_per_atom": 56, "magnetic_order": "none"}, "notes_on_the_results": {"notes": ["Without the coupling, neither edge is a threefold level that lies clear of the other bands, so no split-off energy is given.", "The remaining notes are on the crystal's structure and ground state.", "Without spin–orbit coupling, a wide gap in r²SCAN of an oxide of Bi is typically within about 10% of the measured edge of absorption."]}, "run_times": {"this_property": ["r²SCAN+SOC single point with band energies (10 atoms, 4×4×4 k-mesh, with a search for the band edges over many further k-points): 8 s on 16 vCPUs (AMD EPYC)."]}}